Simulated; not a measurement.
{"material": "amorphous Sr₀.₉Hf₀.₁O₁.₁ on Si", "family": "amorphous insulators on silicon, germanium and other cubic channels", "design": {"channel": "Si", "host": "Sr", "guest": "Hf", "share": 0.1, "nitrogen": 0}, "what": "one cell of amorphous Sr₀.₉Hf₀.₁O₁.₁", "formula": "Hf5Sr43O53", "method": "Quenched from the melt with the learned potential PET-MAD, which also gave the vibrations, and relaxed with its cell in r²SCAN (our DFT code). The gap with vibrations is from one snapshot, so its difference from the gap at rest is noisy. A gap is at Γ. It passes over one filled level for every 20 anions, and up to as many empty ones that are spread over fewer than ten atoms. Our DFT code is version 0.2.0, and VASP is version 6.6.1, in our patched build r10. PET-MAD gives forces in two ways, as the gradient of its energy and by a quicker direct prediction, which needn't agree with it. This cell was quenched with the gradient, and the glasses in the method's own check against measurements with the direct forces. The optical permittivity is from r²SCAN in VASP.", "check_against_measurements": {"summary": "This method failed its check, against internal photoemission from one group on 12 channels and photoemission from seven groups on silicon. Between channels, a change in the insulator's conduction edge over the channel's valence edge was 0.68 eV off (root mean square), where 0.5 was allowed and predicting no change gives 0.70. A change of insulator was 0.69 eV off for electrons, against 0.64, and 0.87 for holes, against 0.92. Without silica, both were about twice as far off as predicting no change. Against internal photoemission, the conduction edges of insulators other than silica lay 0.5 eV too low on silicon, on average, and 0.5 eV too high on germanium. Barriers for holes were 0.7 eV too high on average, and Al₂O₃'s and HfO₂'s on silicon 0.9 to 2.3 eV too high. Nine of the alloy channels weren't compared, SiGe among them. The channel's gap, which the barrier for electrons subtracts, is unchecked, as are the density, the permittivity and the bonds.", "properties": {}}, "caveats": ["By our own rule, a cell is partly crystallised if its cations' strongest Bragg peak is over half a perfect crystal's. Glassy ones have 0.15 to 0.4 of it, and some lie between.", "The hybrid's gaps of these glasses can miss those of real films by about 2 eV either way. Silica's is 9.9 eV against a measured 8.9 (Afanas'ev and Stesmans, 2000)."], "quench_ps": 13.8, "partly_crystallised": false, "density_g_cm3": 4.704, "optical_permittivity_zz": 3.322, "gap_ev": {"r2scan": 2.441, "hse06": 3.349, "dielectric_dependent_pbe0": 4.486, "dielectric_dependent_pbe0_with_vibrations": 4.389}, "cations": {"Hf": {"anions_around": 5.0, "median_bond_angstrom": 2.055}, "Sr": {"anions_around": 5.302, "median_bond_angstrom": 2.515}}, "largest_force_left_ev_angstrom": 0.067, "structure_from_learned_potential": {"lattice_angstrom": [[12.454, 0.0, 0.0], [0.0, 12.454, 0.0], [0.0, 0.0, 12.454]], "sites_fractional": [["O", 0.0952, 0.3568, 0.2377], ["O", 0.9353, 0.3686, 0.6942], ["O", 0.1174, 0.4387, 0.9107], ["O", 0.5354, 0.7722, 0.0977], ["Sr", 0.3634, 0.2338, 0.6954], ["O", 0.2205, 0.2202, 0.0523], ["O", 0.4901, 0.6943, 0.568], ["O", 0.4399, 0.2371, 0.8886], ["O", 0.6782, 0.7381, 0.8683], ["Hf", 0.5509, 0.6586, 0.4196], ["Sr", 0.4979, 0.4553, 0.2124], ["O", 0.89, 0.5671, 0.2779], ["O", 0.8259, 0.8355, 0.567], ["Sr", 0.5381, 0.1549, 0.0758], ["Sr", 0.1714, 0.7933, 0.3593], ["O", 0.3431, 0.6371, 0.9787], ["Sr", 0.6647, 0.7435, 0.6587], ["O", 0.5908, 0.8027, 0.3697], ["Sr", 0.6894, 0.7341, 0.2038], ["Sr", 0.917, 0.4535, 0.868], ["Sr", 0.5801, 0.3612, 0.843], ["Sr", 0.8457, 0.7058, 0.4273], ["Sr", 0.951, 0.7153, 0.1663], ["Sr", 0.308, 0.634, 0.1791], ["O", 0.0959, 0.2311, 0.5243], ["Sr", 0.4199, 0.5041, 0.5918], ["Sr", 0.0579, 0.5253, 0.3579], ["Sr", 0.8137, 0.9599, 0.723], ["O", 0.3145, 0.4374, 0.7364], ["O", 0.5657, 0.2823, 0.2407], ["Sr", 0.1249, 0.3641, 0.6731], ["O", 0.9327, 0.3333, 0.0454], ["O", 0.9511, 0.1006, 0.8311], ["Sr", 0.6409, 0.8959, 0.9825], ["Hf", 0.2315, 0.2948, 0.1907], ["O", 0.846, 0.8303, 0.289], ["Hf", 0.6012, 0.2935, 0.5639], ["Sr", 0.8386, 0.9823, 0.1808], ["Sr", 0.2002, 0.0737, 0.4433], ["Sr", 0.7458, 0.381, 0.0875], ["O", 0.6244, 0.5789, 0.2879], ["Sr", 0.773, 0.4929, 0.6445], ["O", 0.4128, 0.599, 0.3571], ["O", 0.0355, 0.685, 0.4619], ["Sr", 0.899, 0.235, 0.4699], ["Sr", 0.5441, 0.0516, 0.7844], ["Sr", 0.5345, 0.6305, 0.9664], ["Sr", 0.9472, 0.9523, 0.4524], ["O", 0.4452, 0.3079, 0.5224], ["O", 0.8024, 0.3059, 0.2867], ["O", 0.1849, 0.7245, 0.7184], ["O", 0.9049, 0.6094, 0.9997], ["O", 0.8528, 0.6173, 0.7677], ["O", 0.7595, 0.3289, 0.8863], ["O", 0.5842, 0.0544, 0.2543], ["O", 0.8228, 0.0879, 0.3421], ["O", 0.3587, 0.0194, 0.7202], ["O", 0.6048, 0.2107, 0.695], ["O", 0.9882, 0.0721, 0.0901], ["O", 0.1004, 0.9448, 0.5845], ["Sr", 0.4598, 0.9024, 0.2633], ["Hf", 0.8376, 0.7177, 0.8963], ["Sr", 0.0075, 0.7427, 0.6486], ["O", 0.2858, 0.8391, 0.1938], ["Sr", 0.7513, 0.4667, 0.3656], ["O", 0.1236, 0.6341, 0.219], ["Sr", 0.0469, 0.4859, 0.088], ["Sr", 0.8229, 0.1594, 0.9632], ["Sr", 0.4476, 0.1665, 0.3738], ["O", 0.5729, 0.4556, 0.0255], ["Sr", 0.1753, 0.0117, 0.159], ["Sr", 0.4283, 0.8891, 0.5801], ["O", 0.691, 0.6067, 0.5022], ["O", 0.4657, 0.9979, 0.9858], ["O", 0.3173, 0.4199, 0.1493], ["O", 0.5867, 0.4334, 0.659], ["O", 0.629, 0.1751, 0.4471], ["O", 0.8288, 0.8288, 0.0364], ["O", 0.8695, 0.0907, 0.5886], ["Sr", 0.9983, 0.9466, 0.9445], ["Sr", 0.0551, 0.1106, 0.6701], ["O", 0.3796, 0.9867, 0.4259], ["O", 0.191, 0.9426, 0.9501], ["Sr", 0.3121, 0.3795, 0.9393], ["O", 0.7107, 0.0372, 0.8745], ["Sr", 0.9535, 0.2264, 0.2024], ["O", 0.9259, 0.8246, 0.8175], ["Sr", 0.204, 0.9036, 0.7458], ["Sr", 0.685, 0.9771, 0.4671], ["Sr", 0.0677, 0.2343, 0.933], ["Hf", 0.6917, 0.1823, 0.2884], ["O", 0.2747, 0.1735, 0.2808], ["O", 0.1898, 0.2143, 0.7823], ["O", 0.6073, 0.9279, 0.6416], ["O", 0.0952, 0.9646, 0.3243], ["Sr", 0.8087, 0.2247, 0.722], ["Sr", 0.3069, 0.0942, 0.9079], ["O", 0.7515, 0.3458, 0.5285], ["Sr", 0.3501, 0.8369, 0.0117], ["Sr", 0.2271, 0.5911, 0.8335], ["O", 0.7327, 0.1632, 0.1268]]}, "structure_after_r2scan": {"lattice_angstrom": [[12.732, -0.174, -0.074], [-0.174, 12.348, -0.476], [-0.074, -0.476, 12.388]], "sites_fractional": [["O", 0.1216, 0.3825, 0.2283], ["O", 0.9533, 0.3027, 0.7214], ["O", 0.1193, 0.4444, 0.9014], ["O", 0.5371, 0.7957, 0.0925], ["Sr", 0.3681, 0.224, 0.6935], ["O", 0.2208, 0.2285, 0.0433], ["O", 0.4768, 0.6933, 0.5581], ["O", 0.4413, 0.2438, 0.889], ["O", 0.6929, 0.7411, 0.8604], ["Hf", 0.547, 0.6599, 0.4116], ["Sr", 0.5197, 0.4661, 0.1901], ["O", 0.8904, 0.5345, 0.2665], ["O", 0.8183, 0.8078, 0.5806], ["Sr", 0.5425, 0.1655, 0.07], ["Sr", 0.165, 0.8064, 0.3482], ["O", 0.3465, 0.6437, 0.9715], ["Sr", 0.6474, 0.7487, 0.6553], ["O", 0.5801, 0.8112, 0.3773], ["Sr", 0.6799, 0.7548, 0.2066], ["Sr", 0.922, 0.4391, 0.8608], ["Sr", 0.586, 0.3656, 0.8562], ["Sr", 0.8248, 0.6816, 0.4197], ["Sr", 0.9432, 0.706, 0.1747], ["Sr", 0.3086, 0.637, 0.1691], ["O", 0.0809, 0.2265, 0.5172], ["Sr", 0.4242, 0.5004, 0.5992], ["Sr", 0.0573, 0.5349, 0.3548], ["Sr", 0.8155, 0.9445, 0.7418], ["O", 0.3097, 0.4378, 0.7322], ["O", 0.6249, 0.3076, 0.2204], ["Sr", 0.1298, 0.3543, 0.6787], ["O", 0.9405, 0.3382, 0.0473], ["O", 0.9471, 0.0821, 0.8425], ["Sr", 0.6575, 0.9241, 0.0014], ["Hf", 0.2468, 0.3062, 0.1827], ["O", 0.8417, 0.8141, 0.2972], ["Hf", 0.6002, 0.2932, 0.5697], ["Sr", 0.8846, 0.977, 0.2057], ["Sr", 0.1817, 0.0779, 0.4392], ["Sr", 0.7748, 0.4451, 0.0815], ["O", 0.6454, 0.5925, 0.2868], ["Sr", 0.7481, 0.5113, 0.6504], ["O", 0.4245, 0.5986, 0.3256], ["O", 0.0164, 0.7013, 0.4519], ["Sr", 0.8836, 0.2198, 0.4854], ["Sr", 0.5405, 0.0501, 0.7899], ["Sr", 0.5367, 0.6519, 0.9525], ["Sr", 0.9404, 0.9176, 0.4649], ["O", 0.4476, 0.3089, 0.5286], ["O", 0.8219, 0.2712, 0.3078], ["O", 0.1716, 0.7244, 0.7132], ["O", 0.888, 0.5964, 0.0062], ["O", 0.8757, 0.6006, 0.7721], ["O", 0.7602, 0.3291, 0.9015], ["O", 0.5452, 0.0836, 0.2414], ["O", 0.7946, 0.0607, 0.3534], ["O", 0.358, 0.0157, 0.7172], ["O", 0.5981, 0.2062, 0.6918], ["O", 0.0007, 0.0911, 0.0957], ["O", 0.1013, 0.9567, 0.5715], ["Sr", 0.4562, 0.9095, 0.2638], ["Hf", 0.8421, 0.7118, 0.9009], ["Sr", 0.9924, 0.7214, 0.6543], ["O", 0.2865, 0.8459, 0.1901], ["Sr", 0.7362, 0.4336, 0.3552], ["O", 0.1228, 0.6434, 0.2179], ["Sr", 0.0565, 0.4921, 0.081], ["Sr", 0.829, 0.1638, 0.9902], ["Sr", 0.4362, 0.1684, 0.3757], ["O", 0.5969, 0.4949, 0.0186], ["Sr", 0.1789, 0.0207, 0.1569], ["Sr", 0.4231, 0.8918, 0.5684], ["O", 0.6678, 0.5952, 0.504], ["O", 0.472, 0.0037, 0.9729], ["O", 0.3413, 0.4198, 0.134], ["O", 0.5816, 0.4361, 0.6778], ["O", 0.6235, 0.1803, 0.4413], ["O", 0.8471, 0.8269, 0.0407], ["O", 0.8508, 0.0662, 0.5959], ["Sr", 0.0059, 0.9444, 0.9535], ["Sr", 0.0338, 0.1168, 0.6732], ["O", 0.3623, 0.9953, 0.4244], ["O", 0.1963, 0.9489, 0.9521], ["Sr", 0.3068, 0.3821, 0.9274], ["O", 0.7105, 0.0529, 0.8729], ["Sr", 0.9758, 0.2547, 0.2099], ["O", 0.93, 0.8152, 0.824], ["Sr", 0.1951, 0.9099, 0.7329], ["Sr", 0.6873, 0.9872, 0.4909], ["Sr", 0.0664, 0.2304, 0.9275], ["Hf", 0.6941, 0.1612, 0.2807], ["O", 0.2715, 0.1833, 0.2716], ["O", 0.1955, 0.2085, 0.7796], ["O", 0.597, 0.9252, 0.6463], ["O", 0.0692, 0.9606, 0.3061], ["Sr", 0.7907, 0.2014, 0.7441], ["Sr", 0.3098, 0.0972, 0.9055], ["O", 0.749, 0.351, 0.5432], ["Sr", 0.3543, 0.847, 0.0071], ["Sr", 0.2238, 0.5979, 0.8271], ["O", 0.7307, 0.0892, 0.1307]]}, "run_times": ["r²SCAN and HSE06 on the channel's crystal in our DFT code (8 atoms): 26 s on 16 vCPUs (Intel Xeon).", "melt and quench of the insulator on the channel with PET-MAD, 10 runs (213 atoms): 531 to 1,423 s each on 16 vCPUs (AMD EPYC, Intel Xeon).", "r²SCAN relaxation of the stack in our DFT code, 10 runs (213 atoms): 207 to 408 s each on 16 vCPUs (AMD EPYC, Intel Xeon).", "melt, quench and vibrations of the glass with PET-MAD, on its energy's gradient, 6 runs (101 atoms): 2,494 to 2,676 s each on 4 vCPUs (AMD EPYC).", "r²SCAN relaxation of the glass in our DFT code, 6 runs (101 atoms): 129 to 634 s each on 16 vCPUs (AMD EPYC, Intel Xeon).", "levels of the glass in our DFT code, once with HSE06 and twice with dielectric-dependent PBE0, 6 runs (101 atoms): 382 to 730 s each on 16 vCPUs (AMD EPYC, Intel Xeon)."]}